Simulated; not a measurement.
{"formula": "Mg2HgCdS4", "space_group": "I-42m", "property": "point defect", "of": {"defect": "Hg on Cd's site"}, "method": {"name": "r²SCAN supercell at one k-point, searched from several starting structures in PBEsol, corrected for its size, and set against HSE06's band edges", "program": "VASP 6.6.1, with our DFT code for the band edges and the permittivity, and pydefect 0.10.1 for the correction"}, "notes": ["Charges from +2 to −2 were calculated, in a supercell of 48 atoms whose images lie 10.8 Å apart. There, at one mean-value k-point, away from Γ, VASP relaxed 17 defect structures with PBEsol, and then, with r²SCAN, the best at each charge that the defect held. A relaxation stops, often at its first step in the second functional, once it is predicted to gain under 4 meV more in the first or 8 meV in the second, and that gain is counted. One that runs out of steps may have up to 50 meV left. The size correction (after Kumagai and Oba) uses a static permittivity of 8.8 to 9.6 by axis.", "The remaining notes are on the crystal's structure and ground state.", "The gap in r²SCAN is typically 20 to 30% too narrow, by our tests."], "caution": "Some of these results are doubtful; see the notes after them.", "values": {"host_band_gap_eV": 2.58, "stable_charges": [2, 0], "transition_levels": [{"charges": "+2/0", "above_valence_band_eV": 0.25, "below_conduction_band_eV": 2.33}], "formation_energy_with_fermi_level_at_valence_band_top_eV": {"+2": -0.42, "0": 0.08}, "formation_energy_with_fermi_level_in_mid_gap_eV": 0.08, "growth_for_these_energies": {"favours_the_defect": "most", "chemical_potentials_from_elements_at_0_K_eV": {"Hg": -0.48, "Cd": -1.62}, "in_equilibrium_with": ["the phases into which the crystal would decompose, in its place", "solid CdS from the Materials Project", "solid HgS from the Materials Project"]}}, "structure": {"cell": {"a": 5.799, "c": 11.475}, "sites": [["Mg", "4d", 0, 0.5, 0.25], ["Hg", "2a", 0, 0, 0], ["Cd", "2b", 0, 0, 0.5], ["S", "8i", 0.2479, 0.2479, 0.3673]], "relaxed_in": "r²SCAN", "starting_structure": "a calculated one from the Alexandria database"}, "ground_state": {"method": "r²SCAN", "program": "our DFT code", "energy_above_hull_meV_per_atom": 27, "magnetic_order": "none"}, "notes_on_the_results": {"notes": ["Aligned by the mean electrostatic potential, HSE06's valence-band top lies 0.40 eV below r²SCAN's, and its conduction-band bottom 0.16 eV above r²SCAN's, whose gap is 2.02 eV with the supercell's settings. These values leave out spin–orbit coupling, which hardly changes the ground state's gap. Unless it is said below, a deep level stays put while those edges move, so its depth changes by that edge's shift.", "The level (+2/0) takes more than one electron at once (negative U), and there the charge +1 lies 0.22 eV higher with its hole self-trapped (and its self-interaction taken out).", "At a charge of 0, it has 4 S at 2.57 Å, where Cd had 4 S at 2.54 Å. At a charge of +2, it has 3 S at 2.37 to 2.89 Å, where Cd had 4 S at 2.54 Å (of which 1 S is now 2.96 Å away), and lies 1.1 Å off the site, and 2 S atoms have moved 1.0 Å off their sites, and two S have formed a bond of 2.13 Å.", "These energies put the crystal 27 meV per atom above its competing phases of other formulas, which is within the functional's error, so it is taken as level with them, which narrows the chemical potentials' range or fixes them.", "That near the valence-band top, and at so high a charge, (+2/0) may not lie in the gap at all, given the error of the correction for the cell's size.", "These further numbers aren't settled. The distortion that traps the hole costs 0.78 eV, so that its light would peak at 1.77 eV.", "With the Fermi level at the valence-band top, the formation energy is 0.05 eV at a charge of +1. By these runs that charge is never stable.", "With the Fermi level less than 0.21 eV above the valence-band top its energy is below zero, so it would form until it had pushed the Fermi level back.", "The level (+2/0) lies inside r²SCAN's own valence band, and would leave the gap if it moved with that edge to HSE06's. An electron that might trap itself beside it wasn't sought. This Hg has no valence electron left to give once the defect's charge is 0, so at +2 the further holes are on the host's atoms. Only the nearest neighbours are listed, so longer bonds may be left out. HSE06 often makes so wide a gap too narrow, by a few tenths of an eV or, in the widest, by over 2 eV, so levels may lie further from one edge or both than is given, and one just inside the true gap may be missed. The edges' error also passes into the formation energies of charged states, and of those with a shallow or localised carrier."], "on_the_method": {"known_error": "This sort of defect wasn't checked systematically, but donors' levels deeper than 0.1 eV were 0.4 eV from measured ones on average, and anion vacancies' 0.6 eV; formation energies were 0.5 eV off for Schottky and Frenkel pairs, nearly all in halides, and a like calculation of neutral oxygen vacancies was 0.8 eV off."}}, "run_times": {"this_property": ["Our DFT code, r²SCAN single point (8 atoms, 75 k-points): 7 s on 4 vCPUs (AMD EPYC).", "Our DFT code, HSE06 single point with band energies (8 atoms, 75 k-points, bands at 1 k-point): 42 s on 16 vCPUs (AMD EPYC).", "Our DFT code, r²SCAN single point with band energies (8 atoms, 5×5×5 k-mesh, bands at 4 k-points): 7 s on 4 vCPUs (AMD EPYC).", "Our DFT code, r²SCAN DFPT Γ-point phonons, permittivity and Born charges with their ground state (8 atoms, 75 k-points, further k-points of its own for the field's response): 22 s on 16 vCPUs (AMD EPYC).", "pydefect, finite-size charge corrections, 16 runs: 3 to 6 s each on 4 vCPUs (AMD EPYC), summing to 64 s.", "Its runs, timed or not, include those on the perfect crystal, and any on an element, but not those behind its hull of competing phases."]}}